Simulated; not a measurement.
{"formula": "Bi2MgO6", "space_group": "P4_2/mnm", "property": "Bader charges", "method": {"name": "r²SCAN, with Bader's analysis of the density", "program": "our DFT code", "known_error": "In our tests on over 100 crystals, our DFT code's and VASP's mean charges of an element differed by 0.01 e in the median, and by about 0.3 e at most, in perchlorates, where our DFT code's match a calculation with all the electrons."}, "notes": ["A Bader charge is not an oxidation state: in a salt it's usually smaller, and in an alloy it also counts how the atoms share the space.", "Our own script averages the atoms' charges, and gives any maximum of the density on a bond between two like atoms of a non-metal or metalloid to those atoms.", "The values leave out spin–orbit coupling.", "The remaining notes are on the crystal's structure and ground state.", "The ground state's two gaps alone don't show whether spin–orbit coupling has inverted the bands."], "caution": "The crystal's structure or ground state is in some doubt; see the notes after the results.", "values": {"mean_charges_e": {"Bi": 2.65, "Mg": 1.77, "O": -1.18}, "mean_basin_volumes_Å3": {"Bi": 12.6, "Mg": 4.7, "O": 14.1}}, "structure": {"cell": {"a": 4.843, "c": 9.762}, "sites": [["Bi", "4e", 0, 0, 0.333], ["Mg", "2a", 0, 0, 0], ["O", "4f", 0.3035, 0.3035, 0], ["O", "8j", 0.3075, 0.3075, 0.3344]], "relaxed_in": "r²SCAN", "starting_structure": "a calculated one from the Materials Project"}, "ground_state": {"method": "r²SCAN", "program": "our DFT code", "energy_above_hull_meV_per_atom": 14, "magnetic_order": "none"}, "notes_on_the_results": {"notes": ["The remaining notes are on the crystal's structure and ground state.", "In r²SCAN, a gap as narrow as this crystal's is often half the real one, or less."]}, "run_times": {"this_property": ["Our DFT code, r²SCAN single point with Bader charges (18 atoms, 192 k-points): 12 s on 4 vCPUs (AMD EPYC)."]}}